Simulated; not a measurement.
{"step": "BH* → B* + H*", "face": "Rh(211)", "about": "Part of a network of reactions for the thermal atomic layer deposition of Rh on itself. The slab was cut from the crystal at rev-vdW-DF2's lattice (a = 3.811 Å), and is 8.4 Å thick, with its lowest 50% of atoms held. It has (111) terraces three atoms wide, between (100) steps. In rev-vdW-DF2's tests of this slab with Cl, CO and an adatom, a finer k-mesh than the energies' moved an energy of adsorption by up to 0.02 eV (1.3%), a wider cell (where the site was the same) by 0.006 eV (0.4%), and more held layers by 0.03 eV (1.7%), where the percentages are of those energies' mean size. The clean slab has no moment in rev-vdW-DF2, but r²SCAN+rVV10 has a magnetic state that is 2 meV an atom lower, which isn't used.", "method": "Plane-wave PAW DFT in our DFT code. rev-vdW-DF2 made the structures and vibrations, from starts that learned potentials proposed, and r²SCAN+rVV10, optB88-vdW and RPBE are single points on those structures. optB88-vdW is close kin to rev-vdW-DF2, so their agreement shows little, and RPBE has no dispersion, so it binds large fragments too weakly. A star marks what is adsorbed. Each fragment is alone in its cell on a clean face, where a film that grows is crowded and rough. Energies are electronic, with no zero-point energy unless they say so. The slab is Rh72, with its lowest 36 atoms held, in a cell of 1.07 nm² by 22.5 Å, with a dipole correction. Its k-mesh is 2×2 shifted for structures and 3×3 for energies, which are extrapolated from a Gaussian smearing of 0.2 eV. Each energy had a search for lower electronic states. rev-vdW-DF2's also tested for a magnet, and the other methods have spin only where it found one. Wavenumbers are with the slab held still, so by the reduced mass the stretch of a bond to one of its atoms is too low, by up to about half where that atom is much the lighter. Reactants and products are each at their lowest found, and apart, from runs that aren't among those timed here. Atoms count as bonded within 1.22 times the sum of their covalent radii plus 0.1 Å, and hollows of different stacking aren't told apart.", "search": "The learned potential PET-MAD began 18 scans and 40 guesses with the bonds half made, and refined the lowest, which it also tried at 24 other places. DFT tried 1 of the lowest paths, and a lower one may exist. Moves between sites and conformers are taken to be faster than the step. One calculator jumped between all these structures, which is the likely cause of any warning on its trajectory's energy.", "known_errors": ["Against 15 barriers of small molecules on Ru, Rh, Ir and NiAl, derived from measurements (three are those of functionals that match molecular beams, one of them RPBE), the mean absolute error was 0.41 eV (46% of the mean size) in rev-vdW-DF2, 0.50 (55%) in r²SCAN+rVV10, 0.35 (39%) in optB88-vdW and 0.16 (18%) in RPBE. On average rev-vdW-DF2 put the 7 from the gas 0.56 eV (77%) too low, the 5 splittings on the surface 0.29 eV (31%) too low and the 3 recombinations 0.28 eV (22%) too high. In rev-vdW-DF2, 29 differences between them of over 0.2 eV (0.87 on average) were 58% off, and 86% had the right sign. So rev-vdW-DF2 missed our pass mark (0.2 eV and 25%, with differences under 50% off and 85% right in sign). RPBE met it. Trends between faces are barely tested. No measured case had a halogen, a precursor or a large ligand, or was on Mo or a silicide.", "A random 162 steps were searched again on PET-MAD alone, about three times as hard and from another seed. In rev-vdW-DF2 its top was over 0.1 eV lower (about 14% of a typical barrier) in 24, and that much higher in 11. Only 10 of the lower ones were converged saddles that lead to the products, and those were at most 0.5 eV lower.", "As a test of the program alone, VASP made r²SCAN+rVV10 single points on the same structures for 1099 steps of smaller fragments without spin. Its barriers differed from our DFT code's by a mean 0.004 eV (0.6% of their mean size), and by at most 0.03."], "outcome": "In DFT a rough band between a minimum of the reactants and one of the products showed no saddle above both, so the top is the highest minimum on it.", "top_above_the_reactants_eV": {"rev-vdW-DF2": 0.0, "r²SCAN+rVV10": 0.0, "optB88-vdW": 0.0, "RPBE": 0.0, "range": "0.00 eV, of values near zero (0.00 eV without RPBE)"}, "reaction_energy_eV": {"rev-vdW-DF2": -0.29, "r²SCAN+rVV10": -0.34, "optB88-vdW": -0.3, "RPBE": -0.27, "range": "0.07 eV, 23% of their mean size (0.05 eV without RPBE)", "signs": "agree"}, "rates": {"about": "By transition-state theory, at kT/h over the highest in free energy of the top and the two sides, with no tunnelling, diffusion or count of equivalent paths. Where two fragments meet, a constant is per site, and is to be multiplied by both coverages. The adsorbate's atoms vibrate harmonically on a rigid slab, with imaginary modes and those under 50 cm⁻¹ raised to that, which understates the entropy of what is loosely bound.", "°C": [200, 300, 400], "forward": "In every method its free energy only falls, so it's at the theory's ceiling of kT/h, about 1e13 per s.", "backward": {"rev-vdW-DF2_zero_point_change_to_the_top_eV": -0.02, "rev-vdW-DF2_prefactor_over_the_top_at_300_°C_per_s": "1.5e+13", "log10_rate_constant_per_s": {"rev-vdW-DF2": [10.0, 10.6, 11.1], "r²SCAN+rVV10": [9.5, 10.2, 10.7], "optB88-vdW": [9.9, 10.5, 10.9], "RPBE": [10.3, 10.8, 11.2], "range": [0.8, 0.6, 0.5], "range_without_RPBE": [0.5, 0.4, 0.4]}}}, "in_rev-vdW-DF2": {"apart": {"BH*": "B to 5 Rh; H to 2 Rh", "B*": "B to 5 Rh", "H*": "H to 2 Rh"}, "along_the_path": {"before": {"eV_against_the_top_on_the_structures_mesh": 0.0, "parting_B1–H2_Å": 1.52, "bonded": "B to 5 Rh; H to 2 Rh"}, "top": {"eV_against_the_top_on_the_structures_mesh": 0.0, "parting_B1–H2_Å": 1.52, "bonded": "B to 5 Rh; H to 2 Rh"}, "after": {"eV_against_the_top_on_the_structures_mesh": -0.28, "parting_B1–H2_Å": 2.62, "bonded": "B to 5 Rh; H to 3 Rh"}}, "at_the_top": {"bonds_to_the_slab_Å": {"B1–Rh(s)": [2.03, 2.03, 2.06, 2.06, 2.43], "H2–Rh(s)": [1.84, 1.84]}, "own_bonds_Å": {"B1–H2": 1.52}, "bader_charge_e": 0.16, "bader_charges_e": {"B1": 0.33, "H2": -0.17}, "work_function_eV": {"clean": 5.15, "with_it": 5.21}, "d_band_centre_of_the_bonded_atoms_when_clean_eV": -1.84, "largest_move_of_a_slab_atom_Å": 0.16, "wavenumbers_cm-1": "185 361 566 573 735 1273", "structure_Å": "B1 0.00 0.00 -0.20; H2 -0.49 -0.61 1.10; Rh(s) -0.86 -1.05 -2.22; Rh(s) 1.66 -0.19 -1.36; Rh(s) -0.52 1.58 -1.36; Rh(s) -2.02 -0.22 0.13; Rh(s) 0.18 -2.02 0.13"}}, "run_times": ["a search for a fragment's poses with the learned potential PET-MAD (74 atoms): 128 s on 16 vCPUs (Intel Xeon).", "a search for a step's saddles with the learned potential PET-MAD (74 atoms): 746 s on 16 vCPUs (Intel Xeon).", "rev-vdW-DF2 search for a saddle and its ends in our DFT code, with the learned potential PET-MAD choosing the steps (74 atoms): 1,511 s on 16 vCPUs (Intel Xeon).", "rev-vdW-DF2 relaxation of a slab in our DFT code (72 atoms): 34 s on 16 vCPUs (AMD EPYC).", "rev-vdW-DF2 single point on a slab in our DFT code, with a search for lower electronic states, 3 runs (72 to 74 atoms): 15 to 311 s each on 16 vCPUs (AMD EPYC).", "r²SCAN+rVV10 single point on a slab in our DFT code, with a search for lower electronic states, 2 runs (72 to 74 atoms): 139 to 162 s each on 16 vCPUs (AMD EPYC).", "optB88-vdW single point on a slab in our DFT code, with a search for lower electronic states, 2 runs (72 to 74 atoms): 33 to 58 s each on 16 vCPUs (AMD EPYC).", "RPBE single point on a slab in our DFT code, with a search for lower electronic states, 2 runs (72 to 74 atoms): 38 to 46 s each on 16 vCPUs (AMD EPYC).", "rev-vdW-DF2 force constants of an adsorbate by finite differences in our DFT code (74 atoms): 314 s on 16 vCPUs (Intel Xeon)."]}